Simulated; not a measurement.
{"formula": "SrCaMg", "space_group": "P4/nmm", "property": "electric field gradients and quadrupole couplings", "method": {"name": "r²SCAN", "program": "dft", "known_error": "In our tests on 74 crystals, 83 quadrupole couplings of various elements lay typically 10% from the measured ones, and within 25% four times in five, though small ones can be far off."}, "notes": ["The gradients are for atoms at rest. Vzz is the tensor's principal value of largest size. A coupling is the size of eQVzz/h, for the isotope's tabulated quadrupole moment Q (Stone, IAEA, INDC(NDS)-0833, 2021)."], "caution": "Some of these results are doubtful; see the notes after them.", "values": {"sites": {"Sr": {"Vzz_1e21_V_per_m2": 0.92, "asymmetry": 0.0, "isotope": "87Sr", "quadrupole_coupling_size_MHz": 6.79, "highest_NQR_line_MHz": 1.13}, "Ca": {"Vzz_1e21_V_per_m2": -0.06, "asymmetry": 0.0, "isotope": "43Ca", "quadrupole_coupling_size_MHz": 0.062, "highest_NQR_line_MHz": 0.013}, "Mg": {"Vzz_1e21_V_per_m2": -0.23, "asymmetry": 0.0, "Vzz_axis": "along c (towards a neighbouring Sr)", "isotope": "25Mg", "quadrupole_coupling_size_MHz": 1.09, "highest_NQR_line_MHz": 0.327}}}, "structure": {"origin_choice": 2, "cell": {"a": 5.159, "c": 9.34}, "sites": [["Sr", "2c", 0.25, 0.25, 0.3557], ["Ca", "2a", 0.75, 0.25, 0], ["Mg", "2c", 0.25, 0.25, 0.751]], "relaxed_in": "r²SCAN", "starting_structure": "a calculated one from the Alexandria database"}, "ground_state": {"method": "r²SCAN", "program": "dft", "energy_above_hull_meV_per_atom": 82, "magnetic_order": "none"}, "notes_on_the_results": {"notes": ["At Sr and Ca, a coarser mesh of k-points may change the gradient by up to a quarter, or by 0.04 × 10²¹ V/m² where it is small.", "The remaining notes are on the crystal's structure and ground state.", "Another structure of this formula, one from Alexandria in space group I4mm, lies 41 meV per atom below the crystal."]}, "run_times": {"this_property": ["r²SCAN single point with electric field gradients (6 atoms, 1,536 k-points): 9 s on 16 vCPUs (Intel Xeon).", "r²SCAN single point with electric field gradients (6 atoms, 810 k-points): 25 s on 4 vCPUs (Intel Xeon).", "Together these used 4.1 vCPU-minutes."]}}